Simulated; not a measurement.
{"formula": "LiMnVF6", "space_group": "P4_2nm", "property": "relaxed structure and formation energy", "method": {"name": "r²SCAN+U (U = 1.7 eV on Mn and 1 eV on V)", "program": "dft", "known_error": "On oxides and halides with a U in our tests, it missed measured formation enthalpies by 0.03 eV per atom and volumes by 1% on average. Its competing phases and elements may have used any of our builds. Put on one zero, their energies agreed within 0.13 meV per atom in nine of ten, but about one magnetic run in fifty ended in another state."}, "notes": ["A learned potential took the relaxation's first steps, and DFT finished it. No distortion of lower symmetry was looked for, except any that an order of spins or orbitals brings, so the crystal may be unstable against one.", "The hull is built from a list of measured and predicted phases of these elements, in the same method. Most of those were relaxed by a learned potential and then loosely by DFT, which in a few left the potential's cell as it was.", "The energies of the metals with a U, and of O₂, F₂ and Cl₂, each have a shift that is fitted to measured formation enthalpies.", "In our tests on fluorides of Cr and Co, the method favoured the metal's higher valence by about 0.2 eV per metal atom, which bears on the energy above the hull.", "A label such as F1 counts that element's sites, in the structure's order.", "The formation energy is relative to bcc Li, Mn's fitted energy, V's fitted energy and F₂'s fitted energy.", "A real form can lie above another if it is made at high pressure or temperature. DFT can also misrank two forms, as r²SCAN puts rutile above anatase, and hcp Co above bcc.", "In our tests on five chlorides and bromides, the gap in r²SCAN with a U was up to 1.5 eV too narrow. We have tested no fluoride, whose gap may be several eV too narrow.", "r²SCAN+U can choose the wrong magnetic order, or give one to a crystal that really has none."], "caution": "Some of these results are doubtful; see the notes after them.", "values": {"formation_energy_eV_per_atom": -3.127, "energy_above_hull_meV_per_atom": 8, "band_gap_eV": 1.87, "gap_is_direct": false, "least_direct_gap_eV": 1.89, "density_g_per_cm3": 3.59, "volume_Å3_per_atom": 11.65, "magnetic_order": "antiferromagnetic", "kind_of_order_is_decided_in_this_method": true, "net_moment_μB_per_formula_unit": 0.0, "dimensions_of_bonding": 3, "is_polar": true, "nearest_neighbours_Å": {"V–F": 1.93, "Li–F": 2.03, "Mn–F": 2.08}, "neighbours": {"Li": "6 F (2 at 2.03, 2 at 2.06 and 2 at 2.09 Å) [LiF₆ octahedron, angles 76 to 100°]", "Mn": "6 F (2 at 2.08, 2 at 2.12 and 2 at 2.13 Å) [MnF₆ octahedron, angles 76 to 101°]", "V": "6 F (2 at 1.93 and 4 at 1.96 Å) [VF₆ octahedron, angles 80 to 98°]", "F1": "1 V at 1.96 Å, 1 Li at 2.06 Å and 1 Mn at 2.08 Å", "F2": "1 V at 1.96 Å, 1 Li at 2.03 Å and 1 Mn at 2.13 Å", "F3": "1 V at 1.93 Å, 1 Li at 2.09 Å and 1 Mn at 2.12 Å"}, "shortest_distances_of_other_pairs_Å": {"Li–V": 3.13, "Mn–V": 3.14, "Li–Mn": 3.14}, "lowest_mixture_of_other_formulas": [{"formula": "LiVF4", "space_group": "P2_1/c", "share_of_atoms": 0.667, "formation_energy_eV_per_atom": -3.208, "structure_is_from": "the Materials Project"}, {"formula": "MnF2", "space_group": "P4_2/mnm", "share_of_atoms": 0.333, "formation_energy_eV_per_atom": -2.953, "structure_is_from": "the Materials Project"}], "energy_above_that_mixture_meV_per_atom": -4}, "measured": ["Measured at 293 K: a = 4.735 Å and c = 9.410 Å (European Journal of Solid State and Inorganic Chemistry 25, 359, 1988; COD 4030185). The relaxed volume is 0.6% smaller. In the measured cell, the relaxed fractional coordinates put every atom within 0.03 Å of its measured place.", "Measured on LiMnVF6 (trigonal, LiMnGaF6 type, P321): density 3.705 g/cm³ (X-ray density).", "Measured: volume 11.72 Å³/atom (293 K, diffraction)."], "structure": {"cell": {"a": 4.722, "c": 9.406}, "sites": [["Li", "2a", 0, 0, 0], ["Mn", "2a", 0, 0, 0.3339], ["V", "2a", 0, 0, 0.6676], ["F", "4c", 0.1885, 0.1885, 0.8272], ["F", "4c", 0.1965, 0.1965, 0.5128], ["F", "4c", 0.2107, 0.2107, 0.1648]], "relaxed_in": "r²SCAN+U (U = 1.7 eV on Mn and 1 eV on V)", "before_relaxation": {"source": "a measured one from the Crystallography Open Database", "space_group": "P4_2nm", "cell": {"a": 4.735, "c": 9.41}, "sites": [["Li", "2a", 0, 0, 0], ["Mn", "2a", 0, 0, 0.337], ["V", "2a", 0, 0, 0.6716], ["F", "4c", 0.1895, 0.1895, 0.828], ["F", "4c", 0.1938, 0.1938, 0.5162], ["F", "4c", 0.2123, 0.2123, 0.1701]]}}, "notes_on_the_results": {"notes": ["Through its 6 F, Li shares edges with 1 Mn and 1 V, and corners with 4 Mn and 4 V. Through its 6 F, Mn shares edges with 1 Li and 1 V, and corners with 4 Li and 4 V. Through its 6 F, V shares edges with 1 Li and 1 Mn, and corners with 4 Li and 4 Mn.", "The crystal lies 8 meV per atom above another structure of this formula, a measured one (COD 4030184) in space group P321. That structure has a formation energy of −3.135 eV per atom and 11.3 Å³ per atom, and is listed with 27 atoms in its primitive cell. On its own mesh of k-points, that structure's gap is 1.9 eV in r²SCAN+U (a full calculation may find another magnetic order, and a gap that differs by about 1 eV).", "The relaxed crystal is itself among the listed phases, one from the Materials Project, and the Materials Project or the COD lists a sample in its space group.", "Occupations of the d shells' natural orbitals, out of 1 for each spin, with U = 1.7 eV on Mn and 1 eV on V: Mn, majority 1.00 × 3, 0.99 × 2 and minority 0.07 × 2, 0.02 × 3; V, majority 0.99 × 2, 0.20, 0.19, 0.11 and minority 0.18, 0.17, 0.09, 0.08, 0.06.", "The electrons with a U may settle in several states, and this is the lowest that a search found in this cell.", "The band gap is indirect, from Z to R. The least direct gap lies at Γ."]}, "run_times": {"relaxation_and_ground_state": ["r²SCAN+U single point, 21 runs (spin-polarised): from 12 s (18 atoms, 32 k-points, light settings) to 89 s (18 atoms, 192 k-points) on 4 vCPUs, summing to 12 min.", "r²SCAN+U single point, 2 runs (36 atoms, 32 k-points, spin-polarised, light settings): 16 to 26 s each on 16 vCPUs (AMD EPYC).", "r²SCAN+U search for the lowest filling of the orbitals, 2 runs (18 atoms, 18 k-points, spin-polarised, light settings): 23 to 44 s each on 4 vCPUs.", "r²SCAN+U relaxation (18 atoms, 75 k-points, spin-polarised, 6 steps): 42 s on 4 vCPUs (Intel Xeon Platinum 8488C).", "r²SCAN+U single point with band energies (18 atoms, 192 k-points, bands at 88 k-points, spin-polarised): 90 s on 4 vCPUs (Intel Xeon 6975P-C).", "r²SCAN+U single point with band energies (18 atoms, 192 k-points, bands at 37 k-points, spin-polarised): 19 s on 16 vCPUs (AMD EPYC).", "Together these used 77 vCPU-minutes."]}}